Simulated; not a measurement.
{"formula": "Al2Te5", "space_group": "C2/m", "property": "point defect", "of": {"defect": "As on Te's site", "site": ["Te", "4i", 0.4116, 0, 0.1242]}, "method": {"name": "HSE06 supercell at one k-point, with the atoms held where r²SCAN+rVV10 left them after a search in PBEsol, and corrected for its size", "program": "VASP 6.6.1, with our DFT code for the band gap and the permittivities, and pydefect 0.10.1 for the correction", "known_error": "Only two deep acceptors' levels were checked, which were 0.06 and 0.13 eV deeper than measured."}, "notes": ["Charges from +1 to −1 were calculated, in a supercell of 49 atoms whose images lie 9.9 Å apart. There, at one mean-value k-point, away from Γ, VASP relaxed nine defect structures with PBEsol, and then, with r²SCAN+rVV10, the best at each charge that the defect held. A relaxation stops, often at its first step in the second functional, once it is predicted to gain under 4 meV more in the first or 8 meV in the second, and that gain is counted. One that runs out of steps may have up to 50 meV left. The size correction (after Kumagai and Oba) uses a static permittivity of 8 to 55 by axis. Of three sites it is on the one that is lowest at a charge of −1, by 0.02 and 0.25 eV in PBEsol. Its other charges were started only there, and on another site its levels may differ.", "Only the nearest neighbours are listed, so longer bonds may be left out.", "The remaining notes are on the crystal's structure and ground state.", "Without spin–orbit coupling, a narrow gap in r²SCAN+rVV10 of a compound of Sb, Te, Hg or Tl can be too wide as well as too narrow."], "caution": "Some of these results are doubtful; see the notes after them.", "values": {"host_band_gap_eV": 1.43, "stable_charges": [0, -1], "transition_levels": [{"charges": "0/-1", "above_valence_band_eV": null, "below_conduction_band_eV": null}]}, "structure": {"cell": {"a": 13.705, "b": 4.168, "c": 9.945, "beta": 126.79}, "sites": [["Al", "4i", 0.3726, 0, 0.5972], ["Te", "2a", 0, 0, 0], ["Te", "4i", 0.182, 0, 0.607], ["Te", "4i", 0.4116, 0, 0.1242]], "relaxed_in": "r²SCAN+rVV10", "starting_structure": "a calculated one from the Materials Project"}, "ground_state": {"method": "r²SCAN+rVV10", "program": "our DFT code", "energy_above_hull_meV_per_atom": 0, "magnetic_order": "none"}, "notes_on_the_results": {"notes": ["VASP then ran HSE06 on three of the defect's structures and on the perfect cell, with the atoms held. Those are the states that were stable in r²SCAN or might become so, and the hybrid hasn't tested any other charge. The valence-band top is the perfect cell's highest level, moved by r²SCAN's step from its k-point to the true top, and the gap of 1.4 eV is HSE06's by our DFT code. These values leave out spin–orbit coupling, which narrows the ground state's gap by 0.03 eV.", "A carrier is widely spread in the hybrid. In so small a cell its exchange with itself and the size correction then make its level too deep, so that isn't settled. In our tests such acceptors came out 0.15 to 0.35 eV deeper than measured.", "As the Fermi level rises through the gap, the defect's charge goes from 0 to −1. (0/−1) isn't settled, and came out 0.12 eV above the valence-band top and 1.30 eV below the conduction-band bottom. No positive state was found to be stable in the gap (though the crossing (+1/0) lies only 0.04 eV inside the valence band).", "Counting from the valence-band top, the study from r²SCAN+rVV10's energies, in the same gap, has (0/−1) at 0.04 eV.", "At a charge of −1, it has 1 Al at 2.42 Å and 2 Te at 2.71 Å, where Te had 1 Al at 2.57 Å and 2 Te at 3.02 Å. At a charge of 0, with one unpaired electron and 52% of the atoms' spin on five Te and one As, it has 1 Al at 2.43 Å and 2 Te at 2.71 Å, where Te had 1 Al at 2.57 Å and 2 Te at 3.02 Å.", "At a charge of 0 a carrier has a wide orbital, which in so small a cell gains up to 0.08 eV too much by exchange with itself, so it may be bound that much less."]}, "run_times": {"this_property": ["Our DFT code, r²SCAN single point, 2 runs (7 atoms): 9 s (48 k-points) and 14 s (180 k-points) on 4 vCPUs (AMD EPYC).", "Our DFT code, r²SCAN single point with band energies, 4 runs (7 atoms): from 9 s (48 k-points, bands at 10 k-points) to 16 s (48 k-points, bands at 61 k-points) on 4 vCPUs (AMD EPYC), summing to 54 s.", "Our DFT code, HSE06 single point with band energies (7 atoms, 81 k-points, bands at 8 k-points): 2.5 min on 16 vCPUs (AMD EPYC).", "Our DFT code, r²SCAN DFPT Γ-point phonons, permittivity and Born charges with their ground state (7 atoms, 81 k-points, 192-point k-mesh for the density and further k-points of its own for the field's response): 77 s on 16 vCPUs (AMD EPYC).", "pydefect, finite-size charge corrections, 10 runs: 2 to 3 s each on 4 vCPUs, summing to 27 s.", "Its runs, timed or not, include those on the perfect crystal, and the semilocal search for the defect's structures."]}}